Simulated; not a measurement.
{"defect": "interstitial In", "place": "1.0 Å into the amorphous Al₂O₃ from interface 1, amorphous InGa₃Zn₂O₈ under amorphous Al₂O₃", "stack": "amorphous Al₂O₃ on amorphous InGa₃Zn₂O₈", "series": ["interstitial In in a stack of amorphous Al₂O₃ on amorphous InGa₃Zn₂O₈, by its depth at interface 1, amorphous InGa₃Zn₂O₈ under amorphous Al₂O₃"], "model": "The clean cell has 270 atoms and is 11.0 × 11.0 Å in the plane. It repeats 14 Å of amorphous InGa₃Zn₂O₈ and 11 Å of amorphous Al₂O₃, with no vacuum. The periodic stack has 14 Å of amorphous InGa₃Zn₂O₈ and 11 Å of amorphous Al₂O₃, with two abrupt interfaces and no hydrogen. Both glasses were melted and quenched together, with walls to keep their cations from mixing, on the learned potential NEP89, and then annealed on the learned potential PET-MAD, while a restraint kept the layers from polarising along the normal. This one was chosen from 8 that r²SCAN relaxed, by their energies, gaps, built-in fields and odd coordinations. It was quenched as InGaZnO₄, and Ga then replaced half of the In, evenly in depth and on the sites with fewer neighbours. r²SCAN aged it by keeping whichever of 1022 local disturbances lowered it, and relaxed its atoms and its period at a fixed area. The glass rearranged on that replacement, with atoms moving by up to 2.2 Å, so a site may have other neighbours than in the InGaZnO₄ stack. It is one model of many possible local structures.", "method": "Plane-wave PAW DFT in our DFT code, with waves that fade out about a cutoff of 510 eV and end at 561, the one k-point (¼, ¼, ¼) and 0.01 eV of Gaussian smearing. The meta-GGA r²SCAN and the screened hybrid HSE06 each relaxed all the atoms, at a fixed lattice. The learned potential PET-MAD, which knows no charge, relaxed 172 starts near this site and proposed 32 forms. Rough neutral single points, and then the relaxed states' orbitals, suggested which charges could be stable with the Fermi level between about 0.0 and 4.5 eV on HSE06's scale below. No charge past ±4 was tried, nor past ±2 in a cell that differs from the clean one only by an O atom or an added H. r²SCAN relaxed the likeliest forms, and some that were built by rule, with the charge +3, +2, +1 or 0. In each charge that it held, it also relaxed any new form among the lowest two that another learned potential found from those forms and 32 or more distortions. That search had two rounds, whose starts and forms are counted together, repeats included. The second had more and other distortions, and handed up to twice as many forms to r²SCAN. HSE06 relaxed the lowest of them and further starts, with the charge +3 or +2. Each charge's lowest state was then solved again, in every functional, with a free spin and a search for lower electronic states. A charge counts only if it stays at the defect. Its periodic images are removed by this study's own solution of Komsa and Pasquarello's model, with a Gaussian charge and a fitted dipole between layers of calculated permittivity, lined up at the far atoms. As a check, HSE06 relaxed each state again in a cell of twice the area, without that search. A layer's band edges are calculated apart, in the same functional on a k-mesh, and lined up by the potential at its inner atoms. They are the bulk material's, and lack a thin layer's confinement, though a monolayer's are those of the lone sheet. A crystal's have r²SCAN's shift from spin–orbit coupling, which nothing else has, and a glass's lie in the tails of its bands. No energy has vibrations or temperature.", "known_errors": "Against 10 measured levels of dangling bonds at Si and SiC under SiO₂, HSE06 was 0.58 eV off on average (28% of the gap). That failed our check, as it did no better between like cases than predicting no change. On Si its +1/0 levels were on average 0.31 eV too low (28%), and its 0/−1 levels 0.13 eV too high (12%). On SiC those of a C adatom over a second-layer C, which may not be the measured centre, were 2.01 eV too high (62%). Against 46 measured levels of main-group defects in bulk crystals, placed in the middle of such stacks' channels, HSE06 gave a value for 43, and was 0.13 eV off on average (7% of the gap). That missed our marks, but beat predicting no change between like cases. Against 24 measured levels of transition metals placed likewise, HSE06 was 0.18 eV off on average (13% of the gap). That passed our check. Against 9 measured levels in insulators, which are less surely assigned, HSE06 gave a value for 7, and was 0.54 eV off on average (8% of the insulator's calculated gap), mostly too low. That missed our marks, but beat predicting no change between like cases. Against 36 measured valence offsets at insulators, HSE06 was 0.73 eV off on average (36% of their size), mostly too low. That missed our marks, but beat predicting no change between like cases. HSE06's isotropic hyperfine couplings were a median of 22% from 9 measured ones. That missed our marks, but beat predicting no change between like cases. A 4×4 k-mesh moved r²SCAN's formation energies of seven defects by up to 0.03 eV (about 1%) in a stack on Si that is 12 Å wide, and a Si vacancy's by 0.18 eV (about 5%) in one of 11 Å. The search for forms had one round unless the method says two, and it can miss a lower one, above all in a glass. After one round, a harder search put some charge over 0.1 eV lower in r²SCAN in 18 of 70 random defects, by 0.55 eV on average (19% of those formation energies) and up to 1.3. After two, a third round did so in 8 of 50 others, by 0.47 eV on average (23% of those formation energies) and up to 1.0. A state with fewer than two unpaired electrons had our DFT code's light search for lower electronic states, and its standard one lowered none of 180 such states. In 139 defects, VASP's r²SCAN levels on the same structures differed by 0.02 eV on average (0.8% of the first layer's HSE06 gap).", "notes": ["In HSE06 these atoms have left their sites in the clean stack, by up to 2.7 Å: in charge +3, Ga25, In31, Zn44, O138 and O266. The energies and levels of such a charge include that rearrangement.", "In HSE06's charge +3 the stack has rebonded well beyond the defect, and an atom over 5 Å away has moved by over 1 Å. Its energy and levels include that rearrangement.", "In HSE06's charge +3 the added atom has pushed one of the stack's own over 2 Å away. The place given is the added atom's, and the trap may lie several Å from it.", "In HSE06's charge +3 the atoms that have moved or rebonded reach nearly or right across the cell, so that form may need its own periodic images. ", "In HSE06 the far atoms' potential fits the model of charge +3 poorly, so its correction is less sure.", "None of the other charges that were tried gave HSE06 a deep level in that range. This cell can't show a shallow level.", "The defect may have further levels in its own layer's wider gap, since a charge whose orbital lies in the bands of amorphous InGa₃Zn₂O₈ can't be kept on it here.", "In HSE06 the valence band of amorphous Al₂O₃ reaches into the gap of amorphous InGa₃Zn₂O₈, to 0.28 eV, so a level or a Fermi level under that lies in that band."], "conventions": "Edges, levels and orbitals count from each functional's own valence edge of amorphous InGa₃Zn₂O₈, where that layer comes nearest to the defect. A formation energy has the Fermi level there, and exchanges atoms with tetragonal In. A solid element has its r²SCAN structure, a dense k-mesh, and no spin unless it's Cr, Mn, Fe, Co or Ni. A hybrid's energy for a metal is a doubtful zero, as the program often warned there of an unstable state, and its search lowered Co and Ni by 0.1 to 0.3 eV an atom. Atoms keep their numbers in the clean stack. The near atoms' places count from the defect's centre, with z across the layers. Each is at its periodic image nearest that, so a bond may cross the cell's edge. An IAO charge is an atom's charge in our DFT code's intrinsic atomic orbitals.", "band_edges_eV": {"HSE06": {"amorphous InGa₃Zn₂O₈": {"valence": 0.0, "conduction": 2.86}, "amorphous Al₂O₃": {"valence": 0.28, "conduction": 5.72}}, "HISS": {"amorphous InGa₃Zn₂O₈": {"valence": 0.0, "conduction": 3.81}, "amorphous Al₂O₃": {"valence": 0.22, "conduction": 6.72}}, "TASK": {"amorphous InGa₃Zn₂O₈": {"valence": 0.0, "conduction": 2.71}, "amorphous Al₂O₃": {"valence": 0.17, "conduction": 6.29}}, "r²SCAN": {"amorphous InGa₃Zn₂O₈": {"valence": 0.0, "conduction": 1.71}, "amorphous Al₂O₃": {"valence": 0.21, "conduction": 4.59}}}, "lowest held charges as the Fermi level rises through the gap of amorphous InGa₃Zn₂O₈": {"HSE06": ["+3"], "HISS": ["+3"], "TASK": ["+3"], "r²SCAN": ["+3"]}, "charge_states": [{"charge": "+3", "formation_energy_eV": {"HSE06": -10.08, "HISS": -12.2}, "in_HSE06": {"net_spin_moment_mu_B": 0, "atoms": [{"atom": "In271", "bonds_angstrom": {"O225": 2.032, "O229": 2.073, "O122": 2.09, "O106": 2.121}, "bond_angles_degrees": [85.3, 92.9, 102.2, 109.0, 119.9, 129.6], "iao_charge": 1.34}, {"atom": "Ga3", "bonds_angstrom": {"O268": 1.831, "O103": 1.851, "O138": 1.867, "O266": 1.977}, "bond_angles_degrees": [85.5, 98.6, 98.9, 106.1, 110.3, 151.7], "iao_charge": 1.03, "iao_charge_in_the_clean_stack": 1.11}, {"atom": "O246", "bonds_angstrom": {"Ga18": 1.796, "Zn47": 1.885, "In40": 2.154}, "bond_angles_degrees": [98.4, 122.1, 127.5], "iao_charge": -0.96, "iao_charge_in_the_clean_stack": -0.91}, {"atom": "Ga6", "bonds_angstrom": {"O266": 1.84, "O85": 1.878, "O75": 1.898, "O224": 1.922}, "bond_angles_degrees": [88.4, 103.0, 105.6, 113.4, 118.9, 126.3], "iao_charge": 1.09, "iao_charge_in_the_clean_stack": 1.05}, {"atom": "O258", "bonds_angstrom": {"Zn50": 1.898, "Zn41": 1.901, "In23": 2.002}, "bond_angles_degrees": [100.4, 111.6, 127.4], "iao_charge": -1.14, "iao_charge_in_the_clean_stack": -1.04}, {"atom": "Ga12", "bonds_angstrom": {"O74": 1.864, "O83": 1.88, "O119": 1.929, "O259": 1.943, "O268": 1.961}, "iao_charge": 1.09, "iao_charge_in_the_clean_stack": 1.09}, {"atom": "O103", "bonds_angstrom": {"Ga3": 1.851, "Zn41": 1.939, "In40": 2.069}, "bond_angles_degrees": [105.8, 116.9, 135.4], "iao_charge": -0.93, "iao_charge_in_the_clean_stack": -0.92}, {"atom": "Ga25", "bonds_angstrom": {"O117": 1.828, "O106": 1.839, "O70": 1.84, "O130": 1.843}, "bond_angles_degrees": [97.2, 100.7, 108.1, 110.4, 113.3, 123.3], "iao_charge": 1.1, "iao_charge_in_the_clean_stack": 1.15}], "new_bonds_angstrom": {"Ga3–O103": 1.85, "Ga7–O117": 2.18, "Ga12–O83": 1.88, "Ga12–O259": 1.94, "Ga25–O70": 1.84, "Ga25–O130": 1.84, "In31–O90": 2.11, "Ga39–O72": 2.11, "In40–O246": 2.15, "Zn44–O138": 2.11, "Zn44–O264": 2.04, "Zn46–O136": 2.22, "Zn47–O266": 2.17, "Zn56–O224": 2.01, "Zn56–O241": 2.08, "Zn59–O266": 2.18, "O73–Al151": 2.04, "O86–Al185": 2.27, "O97–Al187": 2.14, "O106–In271": 2.12, "O122–In271": 2.09, "O139–Al141": 2.09, "Al147–O233": 1.77, "Al150–O236": 2.0, "Al168–O250": 2.0, "Al188–O229": 2.21, "O225–In271": 2.03, "O229–In271": 2.07}, "broken_bonds_angstrom": {"Ga3–O246": 3.32, "Ga6–O258": 3.25, "Ga12–O103": 3.57, "Ga25–O122": 4.6, "Ga25–O225": 3.82, "Ga25–O229": 4.45, "In31–O70": 3.79, "In31–O106": 4.26, "In31–O117": 4.7, "In33–O224": 3.88, "In38–O266": 3.67, "In40–O130": 3.56, "Zn44–O83": 3.57, "Zn44–O253": 3.45, "Zn46–O77": 2.55, "Zn47–O240": 3.2, "Zn53–O218": 2.33, "Zn56–O90": 3.42, "Zn56–O206": 2.99, "O106–Al179": 2.84, "Al147–O259": 3.0, "Al151–O233": 2.34}, "largest_move_of_a_host_atom_angstrom": {"within 5 Å": 2.67, "beyond": 2.25}, "included_correction_for_periodic_images_eV": -0.1, "near_atoms_angstrom": {"In271": [0.0, 0.0, 0.0], "O225": [0.28, -1.99, -0.31], "O229": [1.22, 1.02, 1.33], "O122": [-1.59, -0.59, 1.23], "O106": [-1.3, 0.76, -1.5], "O117": [1.07, -0.43, -2.24], "O134": [-0.04, 2.94, -0.31], "Ga25": [-0.12, 0.79, -2.91], "O205": [-1.25, 1.89, 2.12], "Al183": [-1.47, 0.28, 2.76], "Al171": [0.47, 2.7, 1.54], "O204": [2.61, 1.63, -0.87], "Al146": [0.65, -3.03, 1.06], "Ga7": [0.59, -2.55, -2.04], "Al178": [-3.24, -0.86, 0.69], "Ga8": [2.81, 0.23, -1.97], "O133": [2.28, -2.35, 1.31], "O83": [3.33, -1.22, -1.08], "O130": [0.87, 2.33, -2.8], "O70": [-0.86, 0.17, -4.48], "O119": [2.19, -3.64, -1.79], "Ga12": [3.95, -2.87, -1.75], "O259": [4.87, -2.76, -0.04], "O138": [-3.57, -3.48, -2.83], "O74": [4.91, -2.27, -3.23], "Zn47": [-4.69, 3.98, -1.72], "Ga18": [4.64, 2.22, -3.84], "O246": [4.71, 3.53, -2.61], "O75": [-1.95, 3.21, -5.32], "In40": [3.27, 4.87, -3.5], "O268": [4.89, -4.59, -1.79], "O266": [-3.87, 5.0, -3.45], "Ga6": [-3.66, 3.94, -4.94], "O85": [-4.85, 2.48, -4.99], "Ga3": [-5.09, -4.46, -3.31], "O103": [4.63, -4.98, -4.55], "O224": [-3.37, 5.22, -6.35], "Zn41": [4.53, -5.05, -6.48], "O258": [5.14, 4.34, -7.3], "In23": [4.1, 3.12, -8.49], "Zn50": [-4.28, 4.96, -8.14]}}, "higher_forms_without_the_electronic_search": {"r²SCAN": [{"eV_higher": 2.49, "net_spin_moment_mu_B": 0, "new_bonds_angstrom": {"Ga8–O130": 1.89, "Ga25–O264": 1.86, "O73–Al151": 1.99, "O83–In271": 2.11, "O97–Al187": 2.02, "O117–In271": 2.17, "O122–Al146": 2.05, "O133–In271": 2.37, "O139–Al141": 2.13, "Al147–O233": 1.74, "Al150–O236": 2.01, "Al168–O250": 1.95, "Al178–O259": 1.77, "Al188–O229": 2.17, "O204–In271": 2.33, "O225–In271": 2.18, "O229–In271": 2.13}, "broken_bonds_angstrom": {"Ga8–O83": 2.65, "Ga25–O117": 3.28, "Ga25–O229": 3.89, "Zn53–O253": 2.43, "O82–Al171": 2.59, "O106–Al179": 2.81, "O122–Al178": 3.56, "Al147–O259": 2.98, "Al151–O233": 2.4, "Al187–O249": 2.33}}, {"eV_higher": 3.71, "net_spin_moment_mu_B": 0, "new_bonds_angstrom": {"Ga25–O70": 1.83, "Ga25–O264": 1.93, "In36–O64": 2.49, "Ga39–O72": 2.16, "O98–Al182": 2.17, "O106–In271": 2.41, "O117–In271": 2.33, "O122–In271": 2.23, "O134–In271": 2.49, "Al188–O229": 2.05, "O204–In271": 2.33, "O225–In271": 2.18, "O229–In271": 2.11}, "broken_bonds_angstrom": {"Ga25–O117": 2.36, "Ga25–O122": 3.3, "Ga25–O229": 4.92, "In31–O70": 3.04, "In36–O70": 3.46, "Zn53–O253": 2.45, "O82–Al171": 2.55, "O106–Al179": 2.75, "Al146–O225": 2.59}}, {"eV_higher": 5.35, "net_spin_moment_mu_B": 0, "new_bonds_angstrom": {"Ga3–O103": 2.25, "O61–In271": 2.29, "O82–Al176": 2.13, "O97–Al187": 1.96, "O111–Al186": 1.8, "O133–In271": 2.02, "O200–In271": 2.19, "O213–In271": 2.42, "O220–In271": 2.17, "O229–In271": 2.1}, "broken_bonds_angstrom": {"O82–Al149": 2.73, "O133–Al186": 3.34, "Al146–O213": 3.39, "Al187–O249": 2.49}}]}}], "charges_tried_and_not_held": {"HSE06": {"+2": "an electron lay in the stack's own empty states, wholly or in part"}, "r²SCAN": {"0": "an electron lay in the stack's own empty states, wholly or in part"}}, "agreement_of_the_functionals": {"formation_energies_of_one_sign": "1 of 1"}, "run_times": ["r²SCAN relaxation in our DFT code, 28 runs (270 to 271 atoms): 85 to 1,610 s each on 16 vCPUs (AMD EPYC, Intel Xeon, Intel Xeon 6975P-C).", "search of the defect's forms with the learned potential PET-MAD, 2 runs (271 atoms): 1,311 to 1,458 s each on 16 vCPUs (AMD EPYC).", "r²SCAN single point with a search for lower states in our DFT code, 2 runs (270 to 271 atoms): 137 to 274 s each on 16 vCPUs (AMD EPYC, Intel Xeon).", "r²SCAN rough single points on the proposed forms in our DFT code, 8 runs (271 atoms): 97 to 310 s each on 16 vCPUs (AMD EPYC, AMD EPYC 9755, Intel Xeon, Intel Xeon 6975P-C).", "relaxations with a learned potential, and not DFT, 2 runs (271 atoms): 12 to 29 s each on one shared H100.", "HSE06 relaxation in our DFT code, 2 runs (270 to 540 atoms): 25 to 29 s each on one H200.", "HSE06 single point with a search for lower states in our DFT code (270 atoms): 588 s on 32 vCPUs (AMD EPYC).", "HSE06 relaxation in our DFT code (271 atoms): 794 s on 16 vCPUs (Intel Xeon).", "HSE06 relaxation in our DFT code (271 atoms): 1,264 s on 32 vCPUs (Intel Xeon).", "HSE06 single point with a search for lower states in our DFT code (271 atoms): 38 s on one H100.", "HISS single point with a search for lower states in our DFT code (271 atoms): 59 s on one H100.", "HISS single point with a search for lower states in our DFT code (270 atoms): 559 s on 32 vCPUs (AMD EPYC).", "TASK single point with a search for lower states in our DFT code (271 atoms): 14 s on one H100.", "TASK single point with a search for lower states in our DFT code (270 atoms): 145 s on 16 vCPUs (AMD EPYC).", "r²SCAN relaxation in our DFT code (270 atoms): 16 s on one H100.", "HSE06 relaxation in our DFT code (541 atoms): 78 s on one H100."]}